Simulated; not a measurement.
{"step": "cyclo[C(CH2CH3)(SiCl2)CHCHCHCH]* → (EtCp)* + SiCl2*", "abbreviations": {"EtCp": "ethylcyclopentadienyl, C7H9"}, "face": "NiSi(010)", "about": "Part of a network of reactions for the thermal atomic layer deposition of NiSi on itself. The slab was cut from the crystal at rev-vdW-DF2's lattice (a = 5.156, b = 3.364, c = 5.600 Å), and is 6.7 Å thick, with its lowest 40% of atoms held and Ni and Si outermost. In rev-vdW-DF2 its surface energy is 16% above that of the lowest face that was tried, (111), at chemical potentials midway between those of the film's equilibria with its two neighbouring solids. In rev-vdW-DF2's tests of this slab with Cl, CO and an adatom, a finer k-mesh than the energies' moved an energy of adsorption by up to 0.01 eV (0.9%), a wider cell (where the site was the same) by 0.05 eV (3.9%), and more held layers by 0.03 eV (2.3%), where the percentages are of those energies' mean size. Large adsorbates in the wide cell also shift the top atoms sideways, by up to 0.5 Å, which those tests don't cover. ", "method": "Plane-wave PAW DFT in our DFT code. rev-vdW-DF2 made the structures and vibrations, from starts that learned potentials proposed, and r²SCAN+rVV10, optB88-vdW and RPBE are single points on those structures. optB88-vdW is close kin to rev-vdW-DF2, so their agreement shows little, and RPBE has no dispersion, so it binds large fragments too weakly. A star marks what is adsorbed. Each fragment is alone in its cell on a clean face, where a film that grows is crowded and rough. Energies are electronic, with no zero-point energy unless they say so. The slab is Ni60Si60, with its lowest 48 atoms held, in a cell of 1.73 nm² by 25 Å, with a dipole correction. Its k-mesh is 2×2 shifted for structures and 3×3 shifted for energies, which are extrapolated from a Gaussian smearing of 0.2 eV. Each energy had a search for lower electronic states. rev-vdW-DF2's also tested for a magnet, and the other methods have spin only where it found one. Wavenumbers are with the slab held still, so by the reduced mass the stretch of a bond to one of its atoms is too low, by up to about half where that atom is much the lighter. Reactants and products are each at their lowest found, and apart, from runs that aren't among those timed here. Atoms count as bonded within 1.22 times the sum of their covalent radii plus 0.1 Å, and hollows of different stacking aren't told apart.", "search": "The learned potential PET-MAD began 18 scans and 40 guesses with the bonds half made, and refined the lowest, which it also tried at 24 other places. Another learned potential climbed from 32 copies of the lowest tops. DFT tried 4 of the lowest paths, and a lower one may exist. Moves between sites and conformers are taken to be faster than the step. One calculator jumped between all these structures, which is the likely cause of any warning on its trajectory's energy.", "known_errors": ["Against 15 barriers of small molecules on Ru, Rh, Ir and NiAl, derived from measurements (three are those of functionals that match molecular beams, one of them RPBE), the mean absolute error was 0.41 eV (46% of the mean size) in rev-vdW-DF2, 0.50 (55%) in r²SCAN+rVV10, 0.35 (39%) in optB88-vdW and 0.16 (18%) in RPBE. On average rev-vdW-DF2 put the 7 from the gas 0.56 eV (77%) too low, the 5 splittings on the surface 0.29 eV (31%) too low and the 3 recombinations 0.28 eV (22%) too high. In rev-vdW-DF2, 29 differences between them of over 0.2 eV (0.87 on average) were 58% off, and 86% had the right sign. So rev-vdW-DF2 missed our pass mark (0.2 eV and 25%, with differences under 50% off and 85% right in sign). RPBE met it. Trends between faces are barely tested. No measured case had a halogen, a precursor or a large ligand, or was on Mo or a silicide.", "A random 162 steps were searched again on PET-MAD alone, about three times as hard and from another seed. In rev-vdW-DF2 its top was over 0.1 eV lower (about 14% of a typical barrier) in 24, and that much higher in 11. Only 10 of the lower ones were converged saddles that lead to the products, and those were at most 0.5 eV lower.", "As a test of the program alone, VASP made r²SCAN+rVV10 single points on the same structures for 1099 steps of smaller fragments without spin. Its barriers differed from our DFT code's by a mean 0.004 eV (0.6% of their mean size), and by at most 0.03."], "outcome": "The top is a saddle that was converged on DFT's forces, with a negative curvature along its mode. DFT relaxations from its two sides gave the structures before and after it. Those could stop at 0.05 eV/Å, so either may be a shelf and no true minimum.", "top_above_the_reactants_eV": {"rev-vdW-DF2": 1.14, "r²SCAN+rVV10": 1.17, "optB88-vdW": 1.15, "RPBE": 1.06, "range": "0.11 eV, 10% of their mean size (0.03 eV without RPBE)"}, "reaction_energy_eV": {"rev-vdW-DF2": -0.28, "r²SCAN+rVV10": -0.53, "optB88-vdW": -0.26, "RPBE": -0.33, "range": "0.27 eV, 77% of their mean size (0.27 eV without RPBE)", "signs": "agree"}, "rates": {"about": "By transition-state theory, at kT/h over the highest in free energy of the top and the two sides, with no tunnelling, diffusion or count of equivalent paths. Where two fragments meet, a constant is per site, and is to be multiplied by both coverages. The adsorbate's atoms vibrate harmonically on a rigid slab, with imaginary modes and those under 50 cm⁻¹ raised to that, which understates the entropy of what is loosely bound.", "°C": [200, 300, 400], "forward": {"rev-vdW-DF2_zero_point_change_to_the_top_eV": -0.06, "rev-vdW-DF2_prefactor_over_the_top_at_300_°C_per_s": "6.1e+12", "log10_rate_constant_per_s": {"rev-vdW-DF2": [1.2, 3.3, 4.7], "r²SCAN+rVV10": [0.8, 3.0, 4.5], "optB88-vdW": [1.1, 3.2, 4.7], "RPBE": [2.1, 4.0, 5.4], "range": [1.3, 1.0, 0.9], "range_without_RPBE": [0.4, 0.3, 0.2]}}, "backward": {"rev-vdW-DF2_zero_point_change_to_the_top_eV": -0.03, "rev-vdW-DF2_prefactor_over_the_top_at_300_°C_per_s": "5.5e+12", "log10_rate_constant_per_s": {"rev-vdW-DF2": [-2.2, 0.5, 2.3], "r²SCAN+rVV10": [-5.2, -2.0, 0.2], "optB88-vdW": [-2.1, 0.6, 2.4], "RPBE": [-1.8, 0.8, 2.6], "range": [3.4, 2.8, 2.4], "range_without_RPBE": [3.1, 2.6, 2.2]}}}, "in_rev-vdW-DF2": {"apart": {"cyclo[C(CH2CH3)(SiCl2)CHCHCHCH]*": "Si to 1 Ni; Cl to 1 Ni; C to 1 Si (×2); C to 1 Ni (×2)", "(EtCp)*": "C to 1 Si (×3); C to 1 Ni (×2)", "SiCl2*": "Cl to 1 Ni; Si to 2 Si"}, "along_the_path": {"before": {"eV_against_the_top_on_the_structures_mesh": -0.96, "parting_C8–Si9_Å": 1.9, "bonded": "Si to 1 Si; Cl to 1 Ni; C to 1 Si (×2); C to 1 Ni (×2)"}, "top": {"eV_against_the_top_on_the_structures_mesh": 0.0, "parting_C8–Si9_Å": 2.56, "bonded": "Si to 2 Si; Cl to 1 Ni; C to 1 Si (×2); C to 1 Ni (×2)"}, "after": {"eV_against_the_top_on_the_structures_mesh": -0.7, "parting_C8–Si9_Å": 3.79, "bonded": "Si to 2 Si; Cl to 1 Ni; C to 1 Si (×2); C to 2 Ni; C to 1 Ni"}}, "at_the_top": {"bonds_to_the_slab_Å": {"Si9–Si(s)": [2.37, 2.5], "Cl10–Ni(s)": [2.43], "C12–Si(s)": [1.95], "C14–Si(s)": [1.97], "C16–Ni(s)": [2.15], "C18–Ni(s)": [2.14]}, "own_bonds_Å": {"C1–C5": 1.54, "C5–C8": 1.53, "Si9–Cl10": 2.18, "Si9–Cl11": 2.1, "C8–C12": 1.53, "C12–C14": 1.57, "C14–C16": 1.52, "C8–C18": 1.47, "C16–C18": 1.42}, "bader_charge_e": -1.48, "bader_charges_e": {"C1": 0.03, "C5": 0.05, "C8": -0.13, "Si9": 1.23, "Cl10": -0.68, "Cl11": -0.74, "C12": -0.58, "C14": -0.56, "C16": -0.14, "C18": -0.12}, "work_function_eV": {"clean": 5.02, "with_it": 4.6}, "d_band_centre_of_the_bonded_atoms_when_clean_eV": -1.77, "largest_move_of_a_slab_atom_Å": 0.34, "wavenumbers_cm-1": "218i 61 74 84 101 113 129 155 161 188 202 218 237 261 300 332 380 407 463 489 578 602 651 705 766 788 810 850 879 919 951 999 1010 1023 1044 1066 1074 1136 1180 1194 1270 1295 1304 1330 1351 1428 1444 1452 2896 2935 2943 2955 2998 3005 3012 3022 3058", "structure_Å": "C1 0.00 0.00 4.80; H2 -1.04 -0.22 4.51; H3 0.00 0.29 5.86; H4 0.58 -0.93 4.71; C5 0.61 1.13 3.95; H6 1.61 1.36 4.35; H7 -0.01 2.04 4.08; C8 0.71 0.79 2.46; Si9 1.86 2.95 1.74; Cl10 0.06 4.00 2.37; Cl11 3.29 3.01 3.28; C12 -0.62 0.41 1.80; H13 -1.46 0.73 2.44; C14 -0.58 -1.15 1.68; H15 -1.11 -1.60 2.55; C16 0.90 -1.48 1.80; H17 1.20 -2.47 2.14; C18 1.63 -0.32 2.18; H19 2.60 -0.38 2.68; Si(s) 2.25 4.80 0.11; Si(s) 2.21 1.43 -0.05; Ni(s) -0.09 4.72 0.05; Si(s) -1.18 1.12 0.07; Si(s) -1.17 -2.16 0.09; Ni(s) 2.14 -0.85 0.17"}}, "notes": ["Whatever has over nine atoms other than H is in a wider cell than the rest. Each energy is taken against its own cell's clean slab."], "run_times": ["a search for a fragment's poses with the learned potential PET-MAD (139 atoms): 1,121 s on 16 vCPUs (Intel Xeon).", "a search for a step's saddles with the learned potential PET-MAD (139 atoms): 1,366 s on 16 vCPUs (Intel Xeon).", "rev-vdW-DF2 search for a saddle and its ends in our DFT code, with the learned potential PET-MAD choosing the steps, 2 runs (139 atoms): 739 to 2,366 s each on 16 vCPUs (AMD EPYC, Intel Xeon).", "rev-vdW-DF2 relaxation of a slab in our DFT code (120 atoms): 128 s on 16 vCPUs (Intel Xeon).", "rev-vdW-DF2 single point on a slab in our DFT code, with a search for lower electronic states, 3 runs (120 to 139 atoms): 95 to 746 s each on 16 vCPUs (Intel Xeon).", "r²SCAN+rVV10 single point on a slab in our DFT code, with a search for lower electronic states, 2 runs (120 to 139 atoms): 472 to 741 s each on 16 vCPUs (Intel Xeon).", "optB88-vdW single point on a slab in our DFT code, with a search for lower electronic states, 2 runs (120 to 139 atoms): 124 to 266 s each on 16 vCPUs (AMD EPYC).", "RPBE single point on a slab in our DFT code, with a search for lower electronic states, 2 runs (120 to 139 atoms): 119 to 181 s each on 16 vCPUs (Intel Xeon).", "searches for saddles and their ends with a learned potential, and not DFT (139 atoms): 34 s on one shared H100.", "rev-vdW-DF2 force constants of an adsorbate by finite differences in our DFT code, 4 runs (139 atoms): 1,394 to 2,880 s each on 16 vCPUs (Intel Xeon)."]}